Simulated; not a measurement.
{"formula": "Cr2NiRh", "space_group": "P4/mmm", "property": "optical response and colour of a metal", "method": {"name": "r²SCAN", "program": "dft", "known_error": "In our tests on 21 metals, its reflectance near 633 nm missed the measured one by 4 percentage points in the median, but by 19 to 28 in copper, TiN and AuAl₂, and in an earlier test by 38 in VN."}, "notes": ["The spectrum is that of independent particles, without local fields or spin–orbit coupling. The free electrons' damping isn't calculated, but taken as 0.1 eV. The transitions between bands are smeared by 0.1 eV, and their lifetimes, which would smooth peaks and dips, are left out.", "A reflectance is a flat surface's at normal incidence, and the colour is that of its mirror reflection in daylight. They and ε are means over polarisations. The film is free-standing and has that mean ε, and the sunlight is AM1.5G. The sphere is far smaller than the wavelength, and a value for a range is a mean over photon energy. The dip is the lowest clear local minimum from 390 to 750 nm, and its place is only rough.", "These are the figures of the magnetic order that is given, and can change much with that order. The plasma energy and colour can be far off if the moments are false.", "The lowest plasmon is taken as the first energy at which ε₁ rises through zero with an ε₂ under 2, or under 5 if that zero is sharp. The strongest peak of energy loss can lie far higher. Over 8 eV ε₁ often grazes zero, so the plasmon can be many eV wide, and another zero could have counted. Its energy hasn't been tested against measurement.", "The remaining notes are on the crystal's structure and ground state.", "r²SCAN puts the magnetic metals Cr, Fe and Co too low in energy beside many of their compounds, so one that has been made can seem unstable, most of all where that element is among its competing phases.", "r²SCAN can give a metal moments that are too large, or that the real one lacks, and can choose the wrong order.", "r²SCAN's large moments on Cr made several metals' volumes over 5% too large in our tests."], "structure": {"cell": {"a": 3.683, "c": 3.715}, "sites": [["Cr", "2e", 0, 0.5, 0.5], ["Ni", "1a", 0, 0, 0], ["Rh", "1c", 0.5, 0.5, 0]], "relaxed_in": "r²SCAN", "starting_structure": "a calculated one from the Alexandria database"}, "values": {"unscreened_plasma_energy_of_free_electrons_eV": 5.21, "least_unscreened_plasma_energy_over_polarisations_eV": 5.06, "polarisation_of_plasmon_and_onset": "none, as they are those of the mean ε", "lowest_plasmon_eV": 11.06, "interband_onset_eV": null, "reflectance_percent": {"450 nm": 64, "550 nm": 62, "633 nm": 52, "650 nm": 51}, "permittivity_at_633_nm": {"ε1": 11, "ε2": 24}, "dip_in_reflectance": {"wavelength_nm": 660, "reflectance_percent": 51}, "interband_ε2": {"0.5 eV": 65, "0.75 eV": 58, "1 eV": 42, "1.25 eV": 48, "1.5 eV": 28, "2 eV": 25, "3 eV": 24, "5 eV": 6.3}, "colour_CIELAB": {"L*": 82, "a*": -5, "b*": -3, "C*": 6}, "sunlight_absorbed_by_an_opaque_piece_percent": 36, "daylight_through_a_10_nm_film_percent": 12, "width_of_hyperbolic_range_eV": 0.0, "absorption_of_a_small_sphere_in_water_um2_per_um3": {"400 to 700 nm": 8.4, "700 to 1350 nm": 4.3}, "mean_interband_ε2_from_800_to_2500_nm": 48}, "ground_state": {"method": "r²SCAN", "program": "dft", "energy_above_hull_meV_per_atom": 5, "magnetic_order": "antiferromagnetic"}, "notes_on_the_results": {"notes": ["The free electrons' plasma energy is 5.21 eV (5.1 across c and 5.5 along c). The mean ε₁ first rises through zero at 1.10 eV, but with an ε₂ of 44 that is too damped to count as a plasmon. The lowest zero that is sharp, or has little loss, is the plasmon at 11.06 eV.", "Up to 8 eV, the mean ε₂ of the transitions between bands has local peaks of 66 at 0.6 eV and 39 at 2.3 eV. It is already over 1 at 0.3 eV, the lowest energy that is looked at, so no onset is given. A clear window, in which it stays under 1 just above the plasmon, is looked for only where the plasmon lies under 5 eV.", "At 633 nm, depending on the polarisation, it reflects 54% across c and 47% along c, a contrast of 7 points.", "Between 0.5 and 5 eV, a small sphere of it in water absorbs with its most prominent peak at 1.76 eV, where its cross-section for each volume is 8.2 μm² per μm³ and ε is 0.98 + 18i for the polarisation that absorbs most. By 5 eV that cross-section has risen further, to 74. The sphere's plasmon needs ε₁ near −3.5 and a small ε₂.", "From 0.98 eV to 1.26 eV, ε₁ is negative for one polarisation and positive for another. But to count as hyperbolic it has to be larger in size than ε₂ in both, and no such range is 0.05 eV wide. Within that stretch it comes nearest at 1.16 eV, where ε is 7.3 + 49i across c and −8.8 + 39i along c."]}, "run_times": {"this_property": ["r²SCAN single point with independent-particle optics (4 atoms, 4,056 k-points, 2,028-point k-mesh for the optics, 70 bands, k·p interpolation between the k-points, spin-polarised): 51 s on 16 vCPUs (AMD EPYC)."]}}